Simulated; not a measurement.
{"step": "Ni(dmap)* → Ni* + dmap*", "abbreviations": {"dmap": "1-dimethylamino-2-propoxide, C5H12NO"}, "face": "NiSi₂(111)", "about": "Part of a network of reactions for the thermal atomic layer deposition of NiSi2 on itself. The slab was cut from the crystal at rev-vdW-DF2's lattice (a = 5.437 Å), and is 10.9 Å thick, with its lowest 50% of atoms held and Si outermost. In rev-vdW-DF2 it had the lowest surface energy of 18 endings of 9 low-index faces that aren't polar, each in its smallest cell, at chemical potentials midway between those of the film's equilibria with its two neighbouring solids. In rev-vdW-DF2's tests of this slab with Cl, CO and an adatom, a finer k-mesh than the energies' moved an energy of adsorption by up to 0.02 eV (2.5%), a wider cell (where the site was the same) by 0.009 eV (1.1%), and more held layers by 0.01 eV (1.2%), where the percentages are of those energies' mean size.", "method": "Plane-wave PAW DFT in our DFT code. rev-vdW-DF2 made the structures and vibrations, from starts that learned potentials proposed, and r²SCAN+rVV10, optB88-vdW and RPBE are single points on those structures. optB88-vdW is close kin to rev-vdW-DF2, so their agreement shows little, and RPBE has no dispersion, so it binds large fragments too weakly. A star marks what is adsorbed. Each fragment is alone in its cell on a clean face, where a film that grows is crowded and rough. Energies are electronic, with no zero-point energy unless they say so. The slab is Ni36Si72, with its lowest 54 atoms held, in a cell of 1.15 nm² by 30 Å, with a dipole correction. Its k-mesh is 2×2 shifted for structures and 3×3 shifted for energies, which are extrapolated from a Gaussian smearing of 0.2 eV. Each energy had a search for lower electronic states. rev-vdW-DF2's also tested for a magnet, and the other methods have spin only where it found one. Wavenumbers are with the slab held still, so by the reduced mass the stretch of a bond to one of its atoms is too low, by up to about half where that atom is much the lighter. Reactants and products are each at their lowest found, and apart, from runs that aren't among those timed here. Atoms count as bonded within 1.22 times the sum of their covalent radii plus 0.1 Å, and hollows of different stacking aren't told apart.", "search": "The learned potential PET-MAD began 32 scans, and refined the lowest, which it also tried at 24 other places. Another learned potential climbed from 32 copies of the lowest tops. DFT tried 4 of the lowest paths, and a lower one may exist. Moves between sites and conformers are taken to be faster than the step. One calculator jumped between all these structures, which is the likely cause of any warning on its trajectory's energy.", "known_errors": ["Against 15 barriers of small molecules on Ru, Rh, Ir and NiAl, derived from measurements (three are those of functionals that match molecular beams, one of them RPBE), the mean absolute error was 0.41 eV (46% of the mean size) in rev-vdW-DF2, 0.50 (55%) in r²SCAN+rVV10, 0.35 (39%) in optB88-vdW and 0.16 (18%) in RPBE. On average rev-vdW-DF2 put the 7 from the gas 0.56 eV (77%) too low, the 5 splittings on the surface 0.29 eV (31%) too low and the 3 recombinations 0.28 eV (22%) too high. In rev-vdW-DF2, 29 differences between them of over 0.2 eV (0.87 on average) were 58% off, and 86% had the right sign. So rev-vdW-DF2 missed our pass mark (0.2 eV and 25%, with differences under 50% off and 85% right in sign). RPBE met it. Trends between faces are barely tested. No measured case had a halogen, a precursor or a large ligand, or was on Mo or a silicide.", "In all 26 whole reactions that were checked against tabulated enthalpies (of metal halides, carbonyls and RuO₄), all four methods put the way from the gaseous precursor to the film too far uphill, by a mean 1.6 to 1.9 eV a molecule (47% to 57% of the mean size). Their spread doesn't show this error, and how it's shared among the steps is unknown.", "A random 162 steps were searched again on PET-MAD alone, about three times as hard and from another seed. In rev-vdW-DF2 its top was over 0.1 eV lower (about 14% of a typical barrier) in 24, and that much higher in 11. Only 10 of the lower ones were converged saddles that lead to the products, and those were at most 0.5 eV lower.", "As a test of the program alone, VASP made r²SCAN+rVV10 single points on the same structures for 1099 steps of smaller fragments without spin. Its barriers differed from our DFT code's by a mean 0.004 eV (0.6% of their mean size), and by at most 0.03."], "outcome": "In DFT a rough band between a minimum of the reactants and one of the products showed no saddle above both, so the top is the highest minimum on it.", "top_above_the_reactants_eV": {"rev-vdW-DF2": 0.58, "r²SCAN+rVV10": 0.64, "optB88-vdW": 0.56, "RPBE": 0.3, "range": "0.34 eV, 65% of their mean size (0.08 eV without RPBE)"}, "reaction_energy_eV": {"rev-vdW-DF2": 0.15, "r²SCAN+rVV10": 0.15, "optB88-vdW": 0.18, "RPBE": 0.2, "range": "0.05 eV, 29% of their mean size (0.03 eV without RPBE)", "signs": "agree"}, "rates": {"about": "By transition-state theory, at kT/h over the highest in free energy of the top and the two sides, with no tunnelling, diffusion or count of equivalent paths. Where two fragments meet, a constant is per site, and is to be multiplied by both coverages. The adsorbate's atoms vibrate harmonically on a rigid slab, with imaginary modes and those under 50 cm⁻¹ raised to that, which understates the entropy of what is loosely bound.", "°C": [200, 300, 400], "forward": {"rev-vdW-DF2_zero_point_change_to_the_top_eV": -0.06, "rev-vdW-DF2_prefactor_over_the_top_at_300_°C_per_s": "1.7e+14", "log10_rate_constant_per_s": {"rev-vdW-DF2": [8.5, 9.6, 10.4], "r²SCAN+rVV10": [7.9, 9.1, 10.0], "optB88-vdW": [8.7, 9.8, 10.6], "RPBE": [10.8, 11.3, 11.6], "range": [2.9, 2.2, 1.6], "range_without_RPBE": [0.8, 0.7, 0.6]}}, "backward": {"rev-vdW-DF2_zero_point_change_to_the_top_eV": -0.05, "rev-vdW-DF2_prefactor_over_the_top_at_300_°C_per_s": "2.3e+14", "log10_rate_constant_per_s": {"rev-vdW-DF2": [10.1, 11.0, 11.6], "r²SCAN+rVV10": [9.5, 10.5, 11.1], "optB88-vdW": [10.7, 11.4, 12.0], "RPBE": [13.0, 13.1, 13.1], "range": [3.5, 2.6, 2.0], "range_without_RPBE": [1.2, 0.9, 0.9]}}}, "in_rev-vdW-DF2": {"apart": {"Ni(dmap)*": "Ni to 3 Ni and 4 Si; O to 1 Si", "Ni*": "Ni to 3 Ni and 4 Si", "dmap*": "O to 1 Si; N to 1 Si"}, "along_the_path": {"before": {"eV_against_the_top_on_the_structures_mesh": -0.17, "parting_Ni1–N12_Å": 2.19, "bonded": "Ni to 3 Ni and 4 Si; O to 1 Si"}, "top": {"eV_against_the_top_on_the_structures_mesh": 0.0, "parting_Ni1–N12_Å": 3.39, "bonded": "Ni to 3 Ni and 4 Si; O to 1 Si"}, "after": {"eV_against_the_top_on_the_structures_mesh": 0.0, "parting_Ni1–N12_Å": 3.39, "bonded": "Ni to 3 Ni and 4 Si; O to 1 Si"}}, "at_the_top": {"bonds_to_the_slab_Å": {"Ni1–Si(s)": [2.21, 2.29, 2.3, 2.3], "Ni1–Ni(s)": [2.58, 2.58, 2.59], "O8–Si(s)": [1.66]}, "own_bonds_Å": {"C2–C6": 1.52, "C6–O8": 1.44, "C6–C9": 1.53, "C9–N12": 1.46, "N12–C13": 1.46, "N12–C17": 1.46}, "bader_charge_e": -1.06, "bader_charges_e": {"Ni1": -0.24, "C2": 0.02, "C6": 0.48, "O8": -1.33, "C9": 0.34, "N12": -0.95, "C13": 0.32, "C17": 0.34}, "work_function_eV": {"clean": 4.74, "with_it": 4.17}, "d_band_centre_of_the_bonded_atoms_when_clean_eV": -2.67, "largest_move_of_a_slab_atom_Å": 0.19, "wavenumbers_cm-1": "29 50 64 73 94 113 165 188 193 198 213 222 258 266 304 328 398 411 455 508 604 829 868 889 925 1016 1026 1035 1080 1090 1112 1147 1173 1250 1258 1296 1341 1345 1358 1385 1406 1422 1427 1433 1438 1441 1447 1455 2811 2819 2835 2865 2942 2960 2962 2966 3008 3010 3025 3027", "structure_Å": "Ni1 0.00 0.00 0.58; C2 1.70 4.93 3.24; H3 2.46 4.51 3.92; H4 2.21 5.51 2.46; H5 1.06 5.61 3.82; C6 0.86 3.82 2.63; H7 1.51 3.13 2.04; O8 -0.12 4.40 1.74; C9 0.18 3.00 3.72; H10 -0.35 3.69 4.41; H11 0.98 2.53 4.30; N12 -0.73 1.96 3.25; C13 -2.11 2.45 3.17; H14 -2.51 2.71 4.18; H15 -2.76 1.67 2.74; H16 -2.16 3.34 2.53; C17 -0.67 0.75 4.07; H18 -0.99 0.93 5.12; H19 -1.33 -0.02 3.64; H20 0.36 0.35 4.07; Si(s) 0.01 -0.01 -1.63; Ni(s) -1.91 -1.12 -0.73; Ni(s) 1.92 -1.12 -0.73; Ni(s) 0.01 2.20 -0.79; Si(s) 1.94 1.12 0.07; Si(s) 0.00 -2.25 0.07; Si(s) -1.93 1.12 0.03; Si(s) -0.02 4.42 0.08"}}, "run_times": ["a search for a fragment's poses with the learned potential PET-MAD (128 atoms): 1,087 s on 16 vCPUs (AMD EPYC).", "a search for a step's saddles with the learned potential PET-MAD (128 atoms): 2,914 s on 16 vCPUs (AMD EPYC).", "rev-vdW-DF2 search for a saddle and its ends in our DFT code, with the learned potential PET-MAD choosing the steps, 2 runs (128 atoms): 513 to 1,493 s each on 16 vCPUs (AMD EPYC, Intel Xeon).", "rev-vdW-DF2 relaxation of a slab in our DFT code (108 atoms): 33 s on 16 vCPUs (AMD EPYC).", "rev-vdW-DF2 single point on a slab in our DFT code, with a search for lower electronic states, 3 runs (108 to 128 atoms): 26 to 405 s each on 16 vCPUs (AMD EPYC).", "r²SCAN+rVV10 single point on a slab in our DFT code, with a search for lower electronic states, 2 runs (108 to 128 atoms): 154 to 460 s each on 16 vCPUs (AMD EPYC, Intel Xeon).", "optB88-vdW single point on a slab in our DFT code, with a search for lower electronic states, 2 runs (108 to 128 atoms): 47 to 155 s each on 16 vCPUs (AMD EPYC, Intel Xeon).", "RPBE single point on a slab in our DFT code, with a search for lower electronic states, 2 runs (108 to 128 atoms): 34 to 127 s each on 16 vCPUs (AMD EPYC, Intel Xeon).", "searches for saddles and their ends with a learned potential, and not DFT (128 atoms): 12 s on one shared H100.", "rev-vdW-DF2 force constants of an adsorbate by finite differences in our DFT code, 4 runs (128 atoms): 544 to 2,032 s each on 16 vCPUs (AMD EPYC, Intel Xeon)."]}